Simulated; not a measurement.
{"formula": "Hf2TiAgC", "space_group": "P4/mmm", "property": "Bader charges", "method": {"name": "r²SCAN, with Bader's analysis of the density", "program": "our DFT code", "known_error": "In our tests on over 100 crystals, our DFT code's and VASP's mean charges of an element differed by 0.01 e in the median, and by about 0.3 e at most, in perchlorates, where our DFT code's match a calculation with all the electrons."}, "notes": ["A Bader charge is not an oxidation state: in a salt it's usually smaller, and in an alloy it also counts how the atoms share the space.", "Our own script averages the atoms' charges, and gives any maximum of the density on a bond between two like atoms of a non-metal or metalloid to those atoms.", "Electrons between the atoms, as in an electride, count as an atom's unless the density has a maximum there.", "The values leave out spin–orbit coupling."], "structure": {"cell": {"a": 4.46, "c": 4.213}, "sites": [["Hf", "2e", 0, 0.5, 0.5], ["Ti", "1a", 0, 0, 0], ["Ag", "1c", 0.5, 0.5, 0], ["C", "1b", 0, 0, 0.5]], "relaxed_in": "r²SCAN", "starting_structure": "a calculated one from the Alexandria database"}, "values": {"mean_charges_e": {"Hf": 1.53, "Ti": 1.33, "Ag": -1.94, "C": -2.46}, "mean_basin_volumes_Å3": {"Hf": 15.0, "Ti": 11.6, "Ag": 28.0, "C": 14.2}}, "ground_state": {"method": "r²SCAN", "program": "our DFT code", "energy_above_hull_meV_per_atom": 94, "magnetic_order": "none"}, "run_times": {"this_property": ["Our DFT code, r²SCAN single point with Bader charges (5 atoms, 1,024 k-points): 28 s on 4 vCPUs (Intel Xeon)."]}}